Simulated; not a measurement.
{"formula": "KZn(HSO4)(SO4)·2H2O", "space_group": "P1", "property": "orbital make-up of the electronic states", "method": {"name": "r²SCAN, with Löwdin's projections of the states", "program": "our DFT code", "known_error": "In our tests on 61 crystals, our DFT code and VASP agreed within 0.05 eV on a centre and 1 point on a share nine times in ten, but another choice of orbitals often changes a share by 10 to 60% of itself, and typically moves a centre by 0.1 eV, or by 0.3 for an early metal's d and 0.7 for a metal's p."}, "notes": ["Our DFT code projects the states on free atoms' orbitals, made orthogonal by Löwdin's method, and our own script averages over energy, so counts and shares are approximate.", "A shell's centre is the mean energy of the middle 80% of its filled states, over all its element's atoms, and its marks are the means around their 10% and 90% points. Its count includes its share of the bonds, so a formally empty shell has one too.", "What a shell has below the lowest energy that is counted, as in the 2s bands of N, O and F, is left out, so its count can be short.", "In our tests against measurement (in arXiv:1505.05245 and arXiv:2007.11150), r²SCAN put the d states of Zn and Cd 1.6 to 3.2 eV too high.", "Energies are from the valence-band top, and states are counted down to −12 eV, or −17 for K 3p and Zn 3d. A shell may have gaps between its marks, so its centre is a mean and needn't be a level. Weight in a distant band can pull a mark far out, and the centre too.", "The shares of the highest filled and the lowest empty state are means over any states that are degenerate with them. Those within 0.3 eV can differ, since a flatter band nearby can outweigh that state.", "The remaining notes are on the crystal's structure and ground state.", "The gap in r²SCAN is typically 20 to 30% too narrow, by our tests."], "caution": "Some of these results are doubtful; see the notes after them.", "values": {"filled_shells": {"K 3p": {"electrons_per_atom": 6.0, "centre_eV": -10.95, "lower_mark_eV": -11.0, "upper_mark_eV": -10.8}, "Zn 3d": {"electrons_per_atom": 10.0, "centre_eV": -3.61, "lower_mark_eV": -5.1, "upper_mark_eV": -1.7}, "H 1s": {"electrons_per_atom": 0.4, "centre_eV": -7.32, "lower_mark_eV": -9.6, "upper_mark_eV": -4.2}, "S 3p": {"electrons_per_atom": 1.2, "centre_eV": -6.13, "lower_mark_eV": -8.0, "upper_mark_eV": -3.5}, "O 2p": {"electrons_per_atom": 5.0, "centre_eV": -3.19, "lower_mark_eV": -7.3, "upper_mark_eV": -0.4}}, "shares_within_0.3_eV_of_the_valence_band_top_percent": {"O 2p": 94, "Zn 3d": 5, "the rest": 1}, "shares_within_0.3_eV_of_the_conduction_band_bottom_percent": {"H 1s": 15, "O 2p": 5, "the rest": 80}, "shares_of_the_highest_filled_state_percent": {"O 2p": 92, "Zn 3d": 7, "the rest": 1}, "shares_of_the_lowest_empty_state_percent": {"H 1s": 14, "O 2p": 3, "the rest": 83}}, "structure": {"cell": {"a": 4.555, "b": 5.8, "c": 8.163, "alpha": 103.12, "beta": 98.85, "gamma": 95.93}, "sites": [["K", "1a", 0.017, 0.0041, -0.0001], ["Zn", "1a", 0.0077, 0.0055, 0.5097], ["H", "1a", 0.062, 0.6601, 0.6728], ["H", "1a", 0.3843, 0.7259, 0.6344], ["H", "1a", 0.4989, 0.5302, 0.0179], ["H", "1a", 0.619, 0.2652, 0.3902], ["H", "1a", 0.9276, 0.3368, 0.3392], ["S", "1a", 0.3915, 0.6815, 0.2663], ["S", "1a", 0.6091, 0.3158, 0.7465], ["O", "1a", 0.2005, 0.7886, 0.6537], ["O", "1a", 0.2157, 0.8799, 0.2995], ["O", "1a", 0.2163, 0.4465, 0.2349], ["O", "1a", 0.3573, 0.2842, 0.6], ["O", "1a", 0.4996, 0.7006, 0.0978], ["O", "1a", 0.4944, 0.2997, 0.9054], ["O", "1a", 0.6548, 0.7125, 0.402], ["O", "1a", 0.7862, 0.5517, 0.7728], ["O", "1a", 0.7915, 0.1189, 0.7094], ["O", "1a", 0.7955, 0.2034, 0.3554]], "relaxed_in": "r²SCAN", "starting_structure": "a calculated one from the Materials Project"}, "ground_state": {"method": "r²SCAN", "program": "our DFT code", "energy_above_hull_meV_per_atom": 3, "magnetic_order": "none"}, "notes_on_the_results": {"notes": ["The highest energy at which K 3p holds most of the states is −10.87 eV, and the next band begins 0.55 eV above that.", "The rest of the states lies in shells that aren't named, such as most elements' outer s, or in no orbital, as between the atoms. At the conduction-band bottom it is so large that the named shells are a poor description. Most metals' empty p shells aren't projected on, so their neighbours' counts and shares take in part of that weight."]}, "run_times": {"this_property": ["Our DFT code, r²SCAN single point with density of states (19 atoms, 120 k-points, 910-point k-mesh for the density of states): 78 s on 16 vCPUs (Intel Xeon)."]}}